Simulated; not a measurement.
{"formula": "C15H15Cl5Cu5N3S3", "space_group": "Cm", "property": "surface energy and band edges", "of": {"face": "(1 1 0)", "terminations": ["Cl, with H at 1.02 Å beneath it as cut", "H, with H at 0.24 Å and C at 0.76 Å beneath it as cut"]}, "method": {"name": "r²SCAN+rVV10 on a slab", "program": "dft"}, "notes": ["The cut isn't flat, but goes round some atoms.", "The cut breaks only hydrogen bonds, 1.7 H···Cl (2.36 Å) per nm², for the two new faces together.", "The slab's two sides differ, so its energy and stress are their means, and any pair of numbers is in the order of the terminations.", "The slab is bare and stoichiometric. A learned potential (PET-OMat) chose its cut.", "The remaining notes are on the crystal's structure and ground state.", "r²SCAN binds monovalent Cu in halides too weakly against divalent Cu and the metal, by 0.3 to 0.5 eV for each Cu atom in our tests against measurement. So it makes the real CuCl, CuBr and CuI unstable, and halides with less Cu too stable.", "r²SCAN+rVV10 puts Cu's and Ag's filled d levels too high, so such a compound's gap is typically 0.6 to 1.1 eV too narrow, and can close."], "caution": "Some of these results are doubtful; see the notes after them.", "structure": {"cell": {"a": 10.654, "b": 20.522, "c": 5.275, "beta": 107}, "sites": [["N", "2a", 0, 0, 0], ["N", "4b", 0.0169, 0.2301, 0.3301], ["H", "2a", 0.0693, 0, 0.9009], ["H", "4b", 0.0181, 0.1909, 0.4514], ["H", "4b", 0.1515, 0.1851, 0.1748], ["H", "4b", 0.1674, 0.281, 0.8933], ["H", "4b", 0.3294, 0.3949, 0.2508], ["H", "4b", 0.3806, 0.123, 0.1966], ["H", "4b", 0.3814, 0.2226, 0.4742], ["H", "4b", 0.4954, 0.3997, -0.0033], ["Cu", "2a", 0.5032, 0, 0.061], ["Cu", "4b", 0.1904, 0.4086, 0.6488], ["Cu", "4b", 0.3326, 0.0626, 0.6409], ["C", "2a", 0.8156, 0, 0.2699], ["C", "4b", 0.0257, 0.3373, 0.0257], ["C", "4b", 0.0952, 0.2291, 0.1712], ["C", "4b", 0.1017, 0.282, 0.0162], ["C", "4b", 0.3625, 0.4413, 0.1962], ["C", "4b", 0.4409, 0.2182, 0.3404], ["C", "4b", 0.4424, 0.1643, 0.1883], ["C", "4b", 0.4554, 0.4427, 0.0619], ["S", "2a", 0.694, 0, 0.4351], ["S", "4b", 0.0338, 0.4074, 0.8429], ["Cl", "2a", 0.33, 0, 0.2697], ["Cl", "4b", 0.1519, 0.1054, 0.6812], ["Cl", "4b", 0.3167, 0.3226, 0.6618]], "relaxed_in": "r²SCAN+rVV10", "starting_structure": "a measured one from the Crystallography Open Database", "slab": {"atoms": 138, "thickness_A": 27.4, "surface_cell": {"a": 5.27, "b": 11.56, "gamma": 82.3}}}, "values": {"mean_surface_energy_J_per_m2": null, "ionisation_energy_eV": null, "electron_affinity_eV": null}, "ground_state": {"method": "r²SCAN+rVV10", "program": "dft", "energy_above_hull_meV_per_atom": 190, "magnetic_order": "none"}, "notes_on_the_results": {"notes": ["As cut, the slab has an electric field inside, from a polar cut or from charge that passes between its sides, and it wasn't relaxed. Another termination of this face needn't have one. Such a field tilts a slab's levels, and makes its energy depend on its thickness. So its figures are unreliable, and none is given as a value.", "The remaining notes are on the crystal's structure and ground state.", "Its volume ends 6% smaller than in the measured structure from which it began. The calculation leaves out thermal and zero-point expansion."], "on_the_method": {"known_error": "None applies, since it gives no value."}}, "run_times": {"this_property": ["The learned potential PET-OMat, first guess at the structure, which DFT may not use (46 atoms): 23 s on 4 vCPUs (AMD EPYC).", "The learned potential PET-OMat, screening and relaxations of candidate slabs, 8 runs: from 7 s (at most 128 atoms) to 12 min (at most 200 atoms, 11 faces) on 16 vCPUs, summing to 42 min.", "r²SCAN+rVV10 single point, 23 runs: from 9 s (46 atoms, 24 k-points) to 17 min (276 atoms, 25 k-points, cell with vacuum) on 16 vCPUs, summing to 77 min.", "r²SCAN+rVV10 relaxation in a fixed cell, 2 runs (8 k-points, cell with vacuum): 76 s (138 atoms, 11 steps) and 1.8 min (92 atoms, 15 steps) on 16 vCPUs (AMD EPYC).", "r²SCAN+rVV10 single point with band energies, 3 runs: from 8 s (46 atoms, 12 k-points, bands at 1 k-point) to 3.8 min (138 atoms, 8 k-points, bands at 22 k-points, cell with vacuum) on 16 vCPUs, summing to 4.2 min.", "HSE06 single point with band energies (46 atoms, 20 k-points, bands at 2 k-points): 61 s on 32 vCPUs (Intel Xeon).", "HSE06 single point (92 atoms, 6 k-points, cell with vacuum): 4.4 min on 16 vCPUs (Intel Xeon).", "Together these used 35 vCPU-hours.", "These runs were for 8 cuts of its faces together."]}}